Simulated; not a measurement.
{"formula": "Ni7SnAs2", "space_group": "I4/mmm", "property": "plasma frequency and Fermi velocity", "method": {"name": "r²SCAN", "program": "The DFT code and BoltzTraP2 26.3.1", "known_error": "In our tests on 28 metals, its plasma frequencies missed the measured ones by 13% in the median and were mostly too high, most of all in the magnets Fe and FeSn, at 1.7 and 2.6 times the measured."}, "notes": ["The sums over the Fermi surface are at 300 K, without spin–orbit coupling. The plasma frequency is Drude's, unscreened. All electrons are taken to have one mean free path λ, which isn't calculated. Correlations that make electrons heavier are left out.", "These are the figures of the magnetic order that is given, and can change much with that order."], "caution": "Some of these results are doubtful; see the notes after them.", "structure": {"cell": {"a": 3.764, "c": 18.278}, "sites": [["Ni", "2a", 0, 0, 0], ["Ni", "4d", 0, 0.5, 0.25], ["Ni", "8g", 0, 0.5, 0.0992], ["Sn", "2b", 0, 0, 0.5], ["As", "4e", 0, 0, 0.1729]], "relaxed_in": "r²SCAN", "starting_structure": "a calculated one from the Alexandria database"}, "values": {"plasma_frequency_eV": 3.78, "rms_fermi_velocity_1e5_m_per_s": 3.74, "resistivity_times_mean_free_path_1e-16_ohm_m2": 14.1, "lowest_plasma_frequency_eV": 2.74, "highest_plasma_frequency_eV": 4.2, "resistivity_times_mean_free_path_along_best_axis_1e-16_ohm_m2": 11.3, "resistivity_times_mean_free_path_along_worst_axis_1e-16_ohm_m2": 27.5}, "ground_state": {"method": "r²SCAN", "program": "dft", "energy_above_hull_meV_per_atom": 14, "magnetic_order": "antiferromagnetic", "kind_of_order_is_decided_in_this_method": false}, "notes_on_the_results": {"notes": ["The plasma frequency is 4.20 eV in the ab plane and 2.74 along c, with a root mean square of 3.78. On their own k-mesh, these sums have 0.51 states per eV and atom at the Fermi level.", "The resistivity times λ is 11.3 × 10⁻¹⁶ Ω m² in the ab plane and 27.5 along c, with a harmonic mean of 14.1.", "A check of the slopes at some points suggests that the interpolation makes the plasma frequency about 3% too low.", "The remaining notes are on the crystal's structure and ground state.", "The magnetic order is undecided, since the lowest states are too close to rank with confidence. DFT often gives a metal weak moments that the real one lacks, so this one's may not be real."]}, "run_times": {"this_property": ["r²SCAN single point with band energies, 74 runs (20 atoms, 392 k-points, spin-polarised): from 31 s (bands at 44 k-points) to 3.0 min (bands at 263 k-points) on 16 vCPUs, summing to 2.0 h.", "BoltzTraP2, band interpolation and Boltzmann transport, 5 runs (20 atoms, 34 bands): from 6 s (44 irreducible k-points) to 20 s (1,296 irreducible k-points) on 4 vCPUs (Intel Xeon), summing to 49 s.", "BoltzTraP2, band interpolation and Boltzmann transport, 2 runs (20 atoms, 34 bands): 78 s (3,575 irreducible k-points) and 12 min (9,738 irreducible k-points) on 32 vCPUs (AMD EPYC).", "Together these used 40 vCPU-hours."]}}